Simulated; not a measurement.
{"formula": "BaRh2Zn5", "space_group": "Immm", "property": "orbital make-up of the electronic states", "method": {"name": "r²SCAN, with Löwdin's projections of the states", "program": "our DFT code", "known_error": "In our tests on 61 crystals, our DFT code and VASP agreed within 0.05 eV on a centre and 1 point on a share nine times in ten, but another choice of orbitals often changes a share by 10 to 60% of itself, and typically moves a centre by 0.1 eV, or by 0.3 for an early metal's d and 0.7 for a metal's p."}, "notes": ["Our DFT code projects the states on free atoms' orbitals, made orthogonal by Löwdin's method, and our own script averages over energy, so counts and shares are approximate.", "A shell's centre is the mean energy of the middle 80% of its filled states, over all its element's atoms, and its marks are the means around their 10% and 90% points. Its count includes its share of the bonds, so a formally empty shell has one too.", "In our tests against measurement (in arXiv:1505.05245 and arXiv:2007.11150), r²SCAN put the d states of Zn and Cd 1.6 to 3.2 eV too high.", "Energies are from the Fermi level, and states are counted down to −12 eV, or −17 for Ba 5p and Zn 3d. A shell may have gaps between its marks, so its centre is a mean and needn't be a level. Weight in a distant band can pull a mark far out, and the centre too.", "Densities of states are of both spins, and are converged to about 5%, except beside narrow peaks and in dips. Those at the Fermi level are averaged over about 0.1 eV, so beside a steep edge they take in its tail.", "The empty d shell of Ba is projected on for the shares, and not for the counts.", "The d shell of Ba is wide enough to take in part of the neighbours' states, so its weight at the Fermi level can be too high.", "These states are calculated without spin–orbit coupling, which would split Ba 5p."], "caution": "Some of these results are doubtful; see the notes after them.", "structure": {"cell": {"a": 4.202, "b": 7.324, "c": 10.422}, "sites": [["Ba", "2a", 0, 0, 0], ["Rh", "4j", 0.5, 0, 0.2679], ["Zn", "2d", 0.5, 0, 0.5], ["Zn", "8l", 0, 0.18, 0.3181]], "relaxed_in": "r²SCAN", "starting_structure": "a calculated one from the Alexandria database"}, "values": {"filled_shells": {"Ba 5p": {"electrons_per_atom": 6.0, "centre_eV": -13.67, "lower_mark_eV": -13.8, "upper_mark_eV": -13.5}, "Rh 4d": {"electrons_per_atom": 9.0, "centre_eV": -2.28, "lower_mark_eV": -4.4, "upper_mark_eV": -1.1}, "Zn 3d": {"electrons_per_atom": 10.0, "centre_eV": -7.19, "lower_mark_eV": -7.6, "upper_mark_eV": -6.8}}, "states_at_the_fermi_level_per_eV_per_atom": 0.42, "mean_states_per_eV_per_atom_in_ranges_from_the_fermi_level": {"−1.5 to 0 eV": 0.48, "−0.3 to 0 eV": 0.45, "0 to 0.3 eV": 0.36, "0 to 1.5 eV": 0.47}, "shares_at_the_fermi_level_percent": {"Rh 4d": 26, "Ba 5d": 19, "Zn 3d": 1, "the rest": 53}, "states_at_the_fermi_level_per_eV_per_atom_of_its_element": {"Ba 5d": 0.64, "Rh 4d": 0.44, "Zn 3d": 0.01}}, "ground_state": {"method": "r²SCAN", "program": "our DFT code", "energy_above_hull_meV_per_atom": 88, "magnetic_order": "none"}, "notes_on_the_results": {"notes": ["Within 1.5 eV of the Fermi level the density of states, per eV and atom and averaged over about 0.1 eV, is highest (0.81) at the lower end of that range. Within 1.5 eV of the Fermi level it is lowest (0.35) at +0.15 eV.", "The rest of the states lies in shells that aren't named, such as most elements' outer s, or in no orbital, as between the atoms. At the Fermi level it is so large that the named shells are a poor description. Most metals' empty p shells aren't projected on, so their neighbours' counts and shares take in part of that weight."]}, "run_times": {"this_property": ["Our DFT code, r²SCAN single point with density of states, 2 runs (8 atoms, 10×10×10 k-mesh, 18×18×18 k-mesh for the density of states): 46 to 50 s each on 16 vCPUs (AMD EPYC).", "Of these, the runs added for the analysis of the shells (methods run: r²SCAN) used 12 vCPU-minutes.", "Of these, the runs added for the analysis of the Fermi level (methods run: r²SCAN) used 13 vCPU-minutes.", "A calculation may also rest on runs that weren't added for it."]}}